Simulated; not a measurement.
{"formula": "La2TiPd3As4", "space_group": "P-4m2", "property": "plasma frequency and Fermi velocity", "method": {"name": "r²SCAN", "program": "The DFT code and BoltzTraP2 26.3.1", "known_error": "In our tests on 28 metals, its plasma frequencies missed the measured ones by 13% in the median and were mostly too high, most of all in the magnets Fe and FeSn, at 1.7 and 2.6 times the measured."}, "notes": ["BoltzTraP2 interpolated the bands from 252 irreducible k-points. The sums over the Fermi surface are at 300 K, without spin–orbit coupling. The plasma frequency is Drude's, unscreened. All electrons are taken to have one mean free path λ, which isn't calculated. Correlations that make electrons heavier are left out.", "These are the figures of the magnetic order that is given, and can change much with that order.", "The remaining notes are on the crystal's structure and ground state.", "r²SCAN can give a metal moments that are too large, or that the real one lacks, and can choose the wrong order."], "caution": "The crystal's structure or ground state is in some doubt; see the notes after the results.", "values": {"plasma_frequency_eV": 2.8, "rms_fermi_velocity_1e5_m_per_s": 3.78, "resistivity_times_mean_free_path_1e-16_ohm_m2": 29.8, "lowest_plasma_frequency_eV": 0.96, "highest_plasma_frequency_eV": 3.36, "resistivity_times_mean_free_path_along_best_axis_1e-16_ohm_m2": 21.5, "resistivity_times_mean_free_path_along_worst_axis_1e-16_ohm_m2": 135, "spin_polarisation_of_current_percent": -18}, "structure": {"cell": {"a": 4.416, "c": 10.293}, "sites": [["La", "2g", 0, 0.5, 0.2679], ["Ti", "1a", 0, 0, 0], ["Pd", "1b", 0.5, 0.5, 0], ["Pd", "2g", 0, 0.5, 0.6198], ["As", "1c", 0.5, 0.5, 0.5], ["As", "1d", 0, 0, 0.5], ["As", "2g", 0, 0.5, 0.865]], "relaxed_in": "r²SCAN", "starting_structure": "a calculated one from the Alexandria database"}, "ground_state": {"method": "r²SCAN", "program": "dft", "energy_above_hull_meV_per_atom": 111, "magnetic_order": "ferromagnetic", "kind_of_order_is_decided_in_this_method": false}, "notes_on_the_results": {"notes": ["The plasma frequency is 3.36 eV in the ab plane and 0.96 along c, with a root mean square of 2.80.", "The resistivity times λ is 21.5 × 10⁻¹⁶ Ω m² in the ab plane and 135 along c, with a harmonic mean of 29.8.", "The mean plasma frequency is 1.80 eV for the majority spin and 2.15 eV for the minority spin, which add in squares. In these sums the two spins have 0.31 and 0.11 states per eV and atom, with root-mean-square velocities of 2.81 and 5.78 × 10⁵ m/s. With one relaxation time, the current's spin polarisation is 18%, in favour of the minority spin.", "The remaining notes are on the crystal's structure and ground state.", "The magnetic order is undecided, since the lowest states are too close to rank with confidence."]}, "run_times": {"this_property": ["r²SCAN single point with band energies, 5 runs (10 atoms, 512 k-points, spin-polarised): from 29 s (bands at 50 k-points) to 98 s (bands at 320 k-points) on 16 vCPUs, summing to 5.2 min.", "BoltzTraP2, band interpolation and Boltzmann transport, 3 runs (10 atoms, 10 bands): from 6 s (115 irreducible k-points) to 7 s (252 irreducible k-points) on 4 vCPUs (AMD EPYC), summing to 20 s.", "Together these used 84 vCPU-minutes."]}}